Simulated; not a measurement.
{"formula": "CaCo4Sn2Ge4", "space_group": "I-42m", "property": "orbital make-up of the electronic states", "method": {"name": "r²SCAN, with Löwdin's projections of the states", "program": "our DFT code", "known_error": "In our tests on 61 crystals, our DFT code and VASP agreed within 0.05 eV on a centre and 1 point on a share nine times in ten, but another choice of orbitals often changes a share by 10 to 60% of itself, and typically moves a centre by 0.1 eV, or by 0.3 for an early metal's d and 0.7 for a metal's p."}, "notes": ["Our DFT code projects the states on free atoms' orbitals, made orthogonal by Löwdin's method, and our own script averages over energy, so counts and shares are approximate.", "A shell's centre is the mean energy of the middle 80% of its filled states, over all its element's atoms, and its marks are the means around their 10% and 90% points. Its count includes its share of the bonds, so a formally empty shell has one too.", "Energies are from the Fermi level, and states are counted down to −12 eV, or −17 for Sn 5s, Sn 5p, Ge 4s and Ge 4p. A shell may have gaps between its marks, so its centre is a mean and needn't be a level. Weight in a distant band can pull a mark far out, and the centre too.", "Densities of states are of both spins, and are converged to about 5%, except beside narrow peaks and in dips. Those at the Fermi level are averaged over about 0.1 eV, so beside a steep edge they take in its tail.", "The rest of the states lies in shells that aren't named, such as most elements' outer s, or in no orbital, as between the atoms. Most metals' empty p shells aren't projected on, so their neighbours' counts and shares take in part of that weight.", "The empty d shell of Ca is projected on for the shares, and not for the counts.", "The d shell of Ca is wide enough to take in part of the neighbours' states, so its weight at the Fermi level can be too high.", "These states are calculated without spin–orbit coupling, which would split Sn 5p.", "The remaining notes are on the crystal's structure and ground state.", "r²SCAN puts the magnetic metals Cr, Fe and Co too low in energy beside many of their compounds, so one that has been made can seem unstable, most of all where that element is among its competing phases."], "values": {"filled_shells": {"Co 3d": {"electrons_per_atom": 8.1, "centre_eV": -2.01, "lower_mark_eV": -3.9, "upper_mark_eV": -1.0}, "Sn 5s": {"electrons_per_atom": 1.4, "centre_eV": -7.97, "lower_mark_eV": -11.2, "upper_mark_eV": -3.1}, "Sn 5p": {"electrons_per_atom": 2.6, "centre_eV": -4.06, "lower_mark_eV": -9.5, "upper_mark_eV": -1.2}, "Ge 4s": {"electrons_per_atom": 1.5, "centre_eV": -9.02, "lower_mark_eV": -11.3, "upper_mark_eV": -4.4}, "Ge 4p": {"electrons_per_atom": 2.9, "centre_eV": -3.72, "lower_mark_eV": -7.5, "upper_mark_eV": -1.5}}, "states_at_the_fermi_level_per_eV_per_atom": 0.38, "mean_states_per_eV_per_atom_in_ranges_from_the_fermi_level": {"−1.5 to 0 eV": 0.77, "−0.3 to 0 eV": 0.39, "0 to 0.3 eV": 0.37, "0 to 1.5 eV": 0.49}, "shares_at_the_fermi_level_percent": {"Co 3d": 66, "Ge 4p": 13, "Sn 5p": 12, "Ca 3d": 4, "Ge 4s": 2, "Sn 5s": 1, "the rest": 2}, "states_at_the_fermi_level_per_eV_per_atom_of_its_element": {"Ca 3d": 0.15, "Co 3d": 0.69, "Sn 5s": 0.015, "Sn 5p": 0.25, "Ge 4s": 0.023, "Ge 4p": 0.14}}, "structure": {"cell": {"a": 6.53, "c": 8.398}, "sites": [["Ca", "2a", 0, 0, 0], ["Co", "8i", 0.1615, 0.1615, 0.4066], ["Sn", "4c", 0, 0.5, 0], ["Ge", "8i", 0.1783, 0.1783, 0.6988]], "relaxed_in": "r²SCAN", "starting_structure": "a calculated one from the Open Quantum Materials Database"}, "ground_state": {"method": "r²SCAN", "program": "our DFT code", "energy_above_hull_meV_per_atom": 34, "magnetic_order": "none"}, "notes_on_the_results": {"notes": ["Within 1.5 eV of the Fermi level the density of states, per eV and atom and averaged over about 0.1 eV, is highest (1.93) at −1.35 eV. It stays above half of that from −2.12 to −0.93 eV, which reaches beyond those 1.5 eV. Within 1.5 eV of the Fermi level it is lowest (0.013) at −0.60 eV."]}, "run_times": {"this_property": ["Our DFT code, r²SCAN single point with density of states, 2 runs (11 atoms, 8×8×8 k-mesh, 14×14×14 k-mesh for the density of states): 48 s each on 16 vCPUs (AMD EPYC).", "Of these, the runs added for the analysis of the shells (methods run: r²SCAN) used 13 vCPU-minutes.", "Of these, the runs added for the analysis of the Fermi level (methods run: r²SCAN) used 13 vCPU-minutes.", "A calculation may also rest on runs that weren't added for it."]}}